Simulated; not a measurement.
{"formula": "ZnF2", "space_group": "P4_2/mnm", "property": "the optical frequencies, with the atoms that move in each", "method": {"name": "lattice dynamics at Γ, starting from the crystal as relaxed in vdW-DF2", "program": "VASP 6.6.1", "run_in": "vdW-DF2", "as_run": ["VASP calculated the vibrations at Γ from displacements in vdW-DF2, for the relaxed crystal."], "in_general": "The harmonic frequencies at the zone centre of the primitive cell are calculated in the ground state's own method and magnetic order, for a metal or an insulator. They leave out the longitudinal shift, anharmonicity and the rest of the zone, so they can't show that a crystal is stable. Against 15 or more crystals' measurements, r²SCAN's and HSE06's highest frequency was typically 2 or 3% off, more if soft. Our DFT code gives the force constants, or VASP the forces on displaced atoms, from which our own scripts take them. The scripts impose the crystal's symmetry and the acoustic sum rule, and find the modes."}, "notes": ["VASP calculated the vibrations at Γ from displacements in vdW-DF2, for the relaxed crystal."], "values": {"lowest_optical_vibration_at_Γ_in_cm⁻¹": 59, "highest_vibration_at_Γ_without_the_longitudinal_shift_in_cm⁻¹": 477}, "structure": {"cell": {"a": 4.834, "c": 3.236}, "sites": [["Zn", "2a", 0, 0, 0], ["F", "4f", 0.3032, 0.3032, 0]], "relaxed_in": "vdW-DF2", "starting_structure": "a measured one from the Crystallography Open Database"}, "notes_on_the_results": {"notes": ["Optical vibrations at Γ in cm⁻¹, each with the element that has the largest share of its kinetic energy: 59 (100% F), 111 (86% Zn), 155 (×2, 72% F), 217 (×2, 100% F), 227 (×2, 98% Zn), 237 (100% F), 259 (63% F), 304 (100% F), 323 (86% F), 347 (×2, 89% F), 477 (100% F). In a polar crystal these are the transverse frequencies.", "Each element's frequency in cm⁻¹, if one of its atoms moved in every primitive cell, all in step, with the other atoms held, as a root mean square over sites and directions: Zn 178 and F 267. That leaves out the forces between an atom and its own copies, the nearest 3.2 Å away, so an atom that moved alone could be far faster. The root mean square of all the frequencies at Γ, with the three acoustic ones as zero, is 241 cm⁻¹."]}, "run_times": {"this_calculation": ["VASP, vdW-DF2 forces in one displaced cell for Γ phonons, 5 runs (6 atoms, 175 k-points): 35 to 70 s each on 16 vCPUs (AMD EPYC), summing to 4.3 min."]}}